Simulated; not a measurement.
{"formula": "Mg1.762Pd0.238Si", "space_group": "Fm-3m", "property": "random alloy", "of": {"alloy": "(Mg1-xPdx)2Si", "x": 0.119}, "method": {"name": "r²SCAN on a special quasirandom cell of 63 atoms, at 0 K and without the entropy of mixing", "program": "The DFT code, and icet 4.0 for the arrangement", "known_error": "We have no test on such alloys, and in our tests on eight alloys of two metals, the mixing energy missed the measured or fitted one by 17 meV per atom on average, and by 48 in Cu–Au."}, "notes": ["The distances are means over each shared site's 4 nearest atoms.", "The formation energy is relative to hcp Mg, fcc Pd (ferromagnetic in r²SCAN, unlike the real metal; the moments lower that metal by about 10 meV per Pd atom) and diamond Si."], "caution": "Some of these results are doubtful; see the notes after them.", "values": {"mixing_energy_meV_per_atom": 66.7, "interaction_parameter_eV_per_shared_site": 0.954, "formation_energy_eV_per_atom": -0.186, "net_spin_moment_μB_per_atom": 0.0, "density_g_per_cm3": 2.61, "volume_Å3_per_atom": 20.38, "volume_above_vegards_law_percent": -0.3, "mean_nearest_neighbour_distances_Å": {"Mg–Si": 2.73, "Pd–Si": 2.61}}, "structure": {"cell": {"a": 6.254}, "sites": [[{"Mg": 0.881, "Pd": 0.119}, "8c", 0.25, 0.25, 0.25], ["Si", "4a", 0, 0, 0]], "relaxed_in": "r²SCAN", "starting_structure": "one between the relaxed Mg2Si and Pd2Si, both begun in the structure of Mg2Si, which is a measured one from the Crystallography Open Database"}, "ground_state": {"method": "r²SCAN", "program": "dft", "energy_above_hull_meV_per_atom": 103}, "notes_on_the_results": {"notes": ["The cell has no gap in r²SCAN, so HSE06 wasn't run.", "Among measured and predicted phases the hull is of Mg2Si (Fm-3m), Mg4Pd4Si3 (C2/c) and Si, and lies 36 meV per atom below the end members in this structure, from which the mixing energy is taken.", "The mixing energy takes the end members on the cell's own k-points, and would be 66.3 meV per atom with them on their usual meshes. In our tests on small cells of metals, the k-points left errors of up to 4 meV per atom in the mixing energy.", "Neither end member was found to have moments, and the cell was started with parallel spins on Pd. Another cell, which was started without spin, gave a mixing energy of 66.7 meV per atom, at x = 0.119. No other start was tried, so a lower state may exist.", "The cell ended with next to no moment.", "The structure is the supercell's average, in Mg2Si's symmetry, and the atoms lie up to 0.60 Å from its sites. A learned potential took the relaxation's first steps, and DFT finished it."]}, "run_times": {"this_property": ["r²SCAN single point, 2 runs (3 atoms): 4 s (5×5×5 k-mesh, spin-polarised) and 4 s (9×9×9 k-mesh) on 4 vCPUs (Intel Xeon).", "r²SCAN relaxation (3 atoms, 7×7×7 k-mesh, 4 steps): 5 s on 4 vCPUs (Intel Xeon).", "r²SCAN single point with band energies, 4 runs (3 atoms, 7×7×7 k-mesh): from 2 s (bands at 8 k-points) to 6 s (bands at 17 k-points) on 4 vCPUs (Intel Xeon), summing to 16 s.", "The learned potential PET-MAD, first guess at the structure, which DFT may not use (3 atoms): 12 s on 4 vCPUs (AMD EPYC).", "r²SCAN single point, 7 runs (3 atoms): from 4 s (6×6×6 k-mesh, spin-polarised) to 30 s (1,680 k-points) on 4 vCPUs (AMD EPYC), summing to 82 s.", "r²SCAN single point, 2 runs (63 atoms, 80 k-points): 1.8 to 2.0 min each on 16 vCPUs (AMD EPYC).", "r²SCAN relaxation, 4 runs (3 atoms): from 5 s (7×7×7 k-mesh, 2 steps) to 15 s (17×17×17 k-mesh, 5 steps) on 4 vCPUs (AMD EPYC), summing to 33 s.", "r²SCAN relaxation, 3 runs (63 atoms, 48 k-points): from 2.2 min (5 steps) to 7.5 min (spin-polarised, 6 steps) on 16 vCPUs (AMD EPYC), summing to 16 min.", "r²SCAN single point with band energies (3 atoms, 1,024 k-points, bands at 145 k-points): 6 s on 4 vCPUs (AMD EPYC).", "The learned potential PET-OMat, relaxations of the shaken end members, with the choice of their supercell (63 atoms): 27 s on 4 vCPUs (AMD EPYC).", "icet and the learned potential PET-OMat, search for a special quasirandom structure, and its relaxation to start DFT from (63 atoms): 40 s on 4 vCPUs (AMD EPYC).", "Together these used 5.6 vCPU-hours.", "Its runs, timed or not, include those on its pure end members."]}}